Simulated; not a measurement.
{"formula": "MgAl5", "space_group": "P-6m2", "property": "Bader charges", "method": {"name": "r²SCAN, with Bader's analysis of the density", "program": "our DFT code", "known_error": "In our tests on over 100 crystals, our DFT code's and VASP's mean charges of an element differed by 0.01 e in the median, and by about 0.3 e at most, in perchlorates, where our DFT code's match a calculation with all the electrons."}, "notes": ["Sites are numbered by element in the order of the structure's list, and are given only where an element's atoms differ by 0.05 e or more.", "A Bader charge is not an oxidation state: in a salt it's usually smaller, and in an alloy it also counts how the atoms share the space.", "Our own script averages the atoms' charges, and gives any maximum of the density on a bond between two like atoms of a non-metal or metalloid to those atoms.", "Electrons between the atoms, as in an electride, count as an atom's unless the density has a maximum there."], "caution": "The crystal's structure or ground state is in some doubt; see the notes after the results.", "structure": {"cell": {"a": 2.886, "c": 14.039}, "sites": [["Mg", "1a", 0, 0, 0], ["Al", "1d", "1/3", "2/3", 0.5], ["Al", "2g", 0, 0, 0.338], ["Al", "2h", "1/3", "2/3", 0.1759]], "relaxed_in": "r²SCAN", "starting_structure": "a calculated one from the Alexandria database"}, "values": {"mean_charges_e": {"Mg": 1.39, "Al": -0.28}, "charges_of_unlike_sites_e": {"Al1": -0.01, "Al2": 0.0, "Al3": -0.69}, "mean_basin_volumes_Å3": {"Mg": 7.1, "Al": 18.8}}, "ground_state": {"method": "r²SCAN", "program": "our DFT code", "energy_above_hull_meV_per_atom": 66, "magnetic_order": "none"}, "notes_on_the_results": {"notes": ["The remaining notes are on the crystal's structure and ground state.", "Another structure of this formula, one built by analogy in space group Amm2, lies 8 meV per atom below the crystal."]}, "run_times": {"this_property": ["Our DFT code, r²SCAN single point with Bader charges (6 atoms, 1,156 k-points): 14 s on 4 vCPUs (Intel Xeon)."]}}